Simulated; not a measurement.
{"formula": "Cd6TiO8", "space_group": "Fm-3m", "property": "refractive index and optical absorption", "method": {"name": "r²SCAN by independent particles, moved to HSE06's gap, without excitons, local fields, phonons or spin–orbit coupling", "program": "dft", "known_error": "In our tests on 54 crystals with direct gaps over 1.2 eV, it missed the refractive index measured below the gap by 3% on average, while Abbe numbers were about a quarter too high, and absorption near the edge was often only half the measured."}, "notes": ["The onsets share the error of HSE06's gap. In our tests on 31 oxides and halides of Zn, Cd, Ga, In, Ge, Sn or Sb, HSE06's gap was nearly always narrower than the measured one, by 0.55 eV on average."], "caution": "Some of these results are doubtful; see the notes after them.", "values": {"refractive_index_at_long_wavelengths": 2.19, "electronic_permittivity": 4.79, "refractive_index_at_589_nm": 2.31, "abbe_number": null, "onset_of_direct_absorption_at_1_per_μm_eV": 2.76, "onset_above_band_gap_eV": 1.09, "onset_of_direct_absorption_at_10_per_μm_eV": 3.72, "direct_absorption_at_589_nm_per_μm": 0.0078, "efficiency_of_an_ideal_solar_cell_0.5_μm_thick_by_direct_absorption_percent": 6.0}, "structure": {"cell": {"a": 9.302}, "sites": [["Cd", "24d", 0, 0.25, 0.25], ["Ti", "4a", 0, 0, 0], ["O", "8c", 0.25, 0.25, 0.25], ["O", "24e", 0.2144, 0, 0]], "relaxed_in": "r²SCAN", "starting_structure": "a calculated one from the Alexandria database"}, "ground_state": {"method": "r²SCAN", "program": "dft", "energy_above_hull_meV_per_atom": 52, "magnetic_order": "none"}, "notes_on_the_results": {"notes": ["Every transition is moved up by 0.85 eV, which makes the least direct gap 1.67 eV, as in HSE06. That is also its band gap.", "The transition across r²SCAN's least direct gap, at Γ, is forbidden or nearly so: its Kane energy 2|p|²/m is under 0.01 eV. The first transition at that point whose mean Kane energy is 1 eV or more lies 1.30 eV higher.", "Direct absorption that is under 1 per μm, but can still matter in a thick piece, begins at the least direct gap of 1.67 eV.", "Up to 9 eV, the mean ε₂, smoothed by 0.1 eV, has peaks of 5.0 at 4.4 eV, 4.4 at 6.3 eV, 4.5 at 6.9 eV and 4.1 at 8.0 eV.", "Light of 589 nm lies above the direct gap, so the index there is the real part of a complex one, which we haven't tested and which can change fast with the wavelength. The index rises by 0.1174 from 656 to 486 nm, for an Abbe number of 11.1, which doesn't count, since the crystal absorbs at or near those wavelengths.", "Sunlight (AM1.5G) offers 23.4 mA/cm² above the band gap of 1.67 eV, of which a film 500 nm thick on a mirror, with no reflection at its front, absorbs 4.9. With only the radiative loss of a perfect absorber with that gap, a film's efficiency would be 6.0%. That is as uncertain as the absorption near the edge.", "The shift exceeds the gap that it corrects, so the strength of the absorption near the edge is uncertain.", "The remaining notes are on the crystal's structure and ground state.", "At its size, the gap in r²SCAN is typically 20 to 40% too narrow, by our tests, and can be under half the real one."]}, "run_times": {"this_property": ["HSE06 single point (15 atoms, 4×4×4 k-mesh): 23 s on 16 vCPUs (Intel Xeon).", "r²SCAN single point with independent-particle optics (15 atoms, 6×6×6 k-mesh, 140 bands, k·p interpolation between the k-points): 76 s on 4 vCPUs (Intel Xeon).", "r²SCAN single point with independent-particle optics (15 atoms, 6×6×6 k-mesh, 1 k-point for the optics, 25 empty bands): 26 s on 4 vCPUs (Intel Xeon).", "Together these used 13 vCPU-minutes."]}}